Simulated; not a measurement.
{"formula": "AlVO4", "space_group": "P-1", "property": "surface energy and band edges", "of": {"face": "(0 0 1)", "termination": "3 O, with Al at 0.19 Å beneath it as cut"}, "method": {"name": "r²SCAN on a slab, with HSE06 for the band edges that are marked so", "program": "dft", "known_error": "In our tests on ten faces, ionisation energies were on average 0.4 eV off in HSE06 and 0.8 in r²SCAN, and up to 1.1 and 1.7 too low (MgO), and seven faces' affinities 0.3 and 0.4 eV off on average, and up to 0.9 and 1.2; the surface energy is untested."}, "notes": ["The band edges are the crystal's own, and leave out the face's states in the gap.", "The cut breaks 8.1 Al–O (1.87 to 1.89 Å) bonds per nm², for the two new faces together.", "The slab is bare and stoichiometric. A learned potential (PET-OMat) chose its cut and starting positions, from which r²SCAN relaxed it, with its middle held. A reconstruction may have been missed.", "The remaining notes are on the crystal's structure and ground state.", "In our tests on thirteen oxides of pentavalent V, the gap in r²SCAN was from 13% narrower than the measured one to 30% wider, and more often wider."], "values": {"surface_energy_J_per_m2": 0.73, "ionisation_energy_eV": 8.09, "electron_affinity_eV": 4.6, "ionisation_energy_hse06_eV": 8.84, "electron_affinity_hse06_eV": 4.12, "gap_at_face_eV": 3.36, "filled_surface_states_above_valence_top_eV": 0.13, "tensile_surface_stress_averaged_over_directions_N_per_m": -1.1, "outer_atoms_move_out_from_slab_middle_A": {"O": {"least": -0.05, "greatest": 0.06}}}, "structure": {"cell": {"a": 6.523, "b": 7.744, "c": 9.12, "alpha": 96.21, "beta": 107.21, "gamma": 101.43}, "sites": [["Al", "2i", 0.0372, 0.1926, 0.4924], ["Al", "2i", 0.2509, 0.8003, 0.0918], ["Al", "2i", 0.4609, 0.383, 0.7101], ["V", "2i", 0.0029, 0.4963, 0.7552], ["V", "2i", 0.196, 0.1002, 0.8438], ["V", "2i", 0.4831, 0.1997, 0.3751], ["O", "2i", 0.0426, 0.2007, 0.9255], ["O", "2i", 0.0492, 0.0233, 0.6427], ["O", "2i", 0.0492, 0.349, 0.3522], ["O", "2i", 0.1553, 0.3684, 0.6741], ["O", "2i", 0.1594, 0.5976, 0.9319], ["O", "2i", 0.2486, 0.6353, 0.2365], ["O", "2i", 0.2529, 0.7972, 0.5326], ["O", "2i", 0.2577, 0.935, 0.9342], ["O", "2i", 0.3546, 0.2267, 0.5239], ["O", "2i", 0.3582, 0.0093, 0.246], ["O", "2i", 0.4562, 0.2427, 0.8612], ["O", "2i", 0.4778, 0.3818, 0.2852]], "relaxed_in": "r²SCAN", "starting_structure": "a calculated one from the Materials Project", "slab": {"atoms": 108, "thickness_A": 25.7, "surface_cell": {"a": 6.52, "b": 7.74, "gamma": 101.4}}}, "ground_state": {"method": "r²SCAN", "program": "dft", "energy_above_hull_meV_per_atom": 0, "magnetic_order": "none"}, "run_times": {"this_property": ["The learned potential PET-OMat, first guess at the structure, which DFT may not use (36 atoms): 16 s on 4 vCPUs (AMD EPYC).", "The learned potential PET-OMat, screening and relaxations of candidate slabs, 4 runs: from 2.2 min (at most 128 atoms, 1 face) to 16 min (at most 128 atoms, 14 faces) on 16 vCPUs (AMD EPYC), summing to 27 min.", "r²SCAN relaxation in a fixed cell, 6 runs (cell with vacuum): from 22 s (72 atoms, 9 k-points, 5 steps) to 66 s (108 atoms, 6 k-points, 7 steps) on 16 vCPUs (AMD EPYC), summing to 3.9 min.", "r²SCAN single point, 13 runs: from 9 s (36 atoms, 32 k-points) to 78 s (108 atoms, 12 k-points, cell with vacuum) on 16 vCPUs, summing to 6.4 min.", "r²SCAN single point with band energies, 4 runs: from 5 s (36 atoms, 18 k-points, bands at 1 k-point) to 2.0 min (108 atoms, 12 k-points, bands at 17 k-points, cell with vacuum) on 16 vCPUs (AMD EPYC), summing to 4.4 min.", "r²SCAN single point with band energies (36 atoms, 12 k-points, bands at 1 k-point): 12 s on 4 vCPUs (AMD EPYC).", "HSE06 single point with band energies (36 atoms, 12 k-points, bands at 4 k-points): 38 s on 16 vCPUs (Intel Xeon).", "HSE06 single point, 3 runs (72 atoms, 4 k-points, cell with vacuum): 14 to 44 min each on 16 vCPUs (AMD EPYC), summing to 78 min.", "Together these used 32 vCPU-hours.", "These runs were for 3 cuts of its faces together."]}}